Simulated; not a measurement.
{"material": "amorphous Si₄₆H₂₇C₁₄N₁₃ at 2.032 g/cm³", "nominal_atomic_percent": {"C": 14.0, "H": 27.0, "N": 13.0, "Si": 46.0}, "how_its_cells_were_made": "Learned potentials (NEPs) cooled 6 melts of about 123 atoms (starting temperature 3200 to 3600 K) at 7 to 7.9 K/ps, at the stated density. Of several coolings of each, the amorphous one of lowest energy was annealed by the learned potential PET-MAD. The amorphous ones were 2 from NEP89 and 4 from the NEP fitted to PBEsol. VASP, in r²SCAN+rVV10 without spin, then relaxed each glass's atoms at 0 K. Springs hindered gas molecules from forming while it was hot. The density is an input. So fast a quench leaves far more dangling bonds than a real film has, and the composition may really crystallise or unmix.", "remarks": ["Some of these results are doubtful; see the notes after them."], "cell": "Number 1 of 6. One cell's values scatter about the glass's.", "atoms_in_the_cell": {"C": 17, "H": 34, "N": 16, "Si": 57}, "structure": {"method": "A learned potential's quench, last relaxed in r²SCAN+rVV10 by our DFT code.", "cubic_cell_side_angstrom": 11.902, "positions_angstrom": {"C": [[8.89, 5.11, 1.3], [9.88, 2.64, 6.69], [8.78, 1.39, 4.07], [2.46, 5.7, 0.3], [8.56, 11.18, 6.74], [3.46, 3.77, 9.49], [10.96, 3.51, 7.35], [11.11, 9.45, 11.88], [0.29, 9.43, 4.6], [11.67, 4.28, 11.55], [0.64, 8.01, 4.07], [8.98, 1.33, 11.68], [3.21, 5.09, 9.26], [4.75, 2.34, 5.68], [3.0, 2.86, 8.38], [11.72, 11.66, 8.98], [8.9, 2.58, 0.23]], "H": [[10.98, 3.35, 8.43], [0.91, 9.69, 5.47], [11.14, 9.46, 4.93], [11.21, 6.56, 8.73], [1.97, 3.09, 8.07], [0.09, 10.01, 11.53], [11.85, 4.74, 10.57], [9.04, 11.77, 7.53], [1.69, 7.99, 3.73], [3.04, 4.86, 11.84], [10.79, 4.57, 7.17], [10.69, 11.69, 9.33], [1.7, 4.74, 5.49], [10.15, 1.58, 6.81], [10.28, 9.74, 11.22], [9.87, 0.94, 11.2], [0.48, 1.24, 5.87], [8.14, 0.63, 11.73], [3.09, 1.79, 8.56], [11.16, 7.0, 6.2], [2.36, 6.43, 11.39], [8.51, 11.18, 9.98], [5.19, 8.96, 3.34], [9.31, 10.47, 6.36], [9.32, 8.07, 8.64], [2.41, 5.26, 8.53], [2.98, 6.18, 1.14], [0.18, 3.26, 11.49], [0.04, 3.26, 6.95], [0.54, 7.43, 10.59], [8.93, 2.74, 7.22], [0.12, 10.63, 8.77], [0.49, 0.18, 9.73], [11.82, 0.33, 8.06]], "N": [[1.05, 4.19, 2.35], [7.54, 9.7, 3.05], [10.14, 8.5, 2.58], [9.53, 11.2, 1.96], [7.34, 6.12, 10.9], [8.05, 7.98, 0.93], [11.64, 0.34, 3.54], [8.15, 6.87, 3.5], [0.04, 6.81, 1.19], [2.11, 2.02, 4.01], [9.94, 6.87, 10.98], [8.81, 5.46, 8.69], [0.93, 5.22, 5.05], [8.8, 4.31, 4.38], [10.83, 5.78, 3.41], [11.29, 2.99, 4.18]], "Si": [[0.53, 10.65, 3.19], [3.5, 1.14, 4.9], [4.9, 3.1, 10.55], [4.97, 8.47, 0.32], [6.16, 1.55, 6.75], [9.82, 6.78, 9.21], [11.39, 7.3, 2.77], [5.48, 4.32, 0.6], [2.82, 10.41, 2.49], [7.66, 3.62, 1.23], [2.76, 11.37, 0.37], [3.82, 9.29, 6.53], [8.08, 4.71, 10.1], [3.63, 9.78, 10.72], [7.35, 4.69, 5.31], [6.7, 6.75, 4.5], [5.66, 6.35, 11.35], [11.4, 7.61, 11.63], [4.24, 3.53, 7.04], [9.68, 2.9, 4.85], [7.1, 10.16, 7.5], [6.08, 0.61, 1.81], [0.8, 5.22, 0.93], [5.15, 11.62, 7.71], [2.42, 7.44, 6.84], [8.55, 6.57, 0.13], [4.46, 6.28, 3.77], [2.5, 1.77, 0.27], [0.08, 4.53, 3.75], [7.71, 0.29, 5.39], [7.75, 10.85, 1.72], [0.59, 6.85, 5.54], [5.75, 3.24, 4.39], [7.31, 2.18, 3.05], [4.03, 5.81, 6.19], [7.49, 5.14, 7.58], [9.82, 4.14, 11.84], [6.35, 3.3, 8.48], [7.17, 9.26, 0.11], [6.11, 8.61, 6.05], [8.43, 8.28, 2.6], [4.39, 4.19, 2.69], [0.48, 1.66, 4.45], [9.99, 0.41, 3.13], [2.37, 2.96, 2.49], [9.17, 5.47, 3.13], [7.39, 10.2, 9.88], [5.29, 11.3, 10.03], [10.74, 9.91, 1.74], [6.49, 10.38, 4.33], [4.37, 6.52, 9.41], [3.0, 11.49, 6.73], [3.28, 8.49, 8.76], [4.09, 8.35, 2.54], [5.77, 6.68, 7.5], [4.63, 11.62, 3.43], [4.82, 1.02, 11.71]]}}, "density": {"method": "It's an input.", "g_per_cm3": 2.03}, "pressure": {"method": "The static pressure at that density, in r²SCAN+rVV10 by our DFT code.", "known_error": "It was within 1.5 GPa of VASP's in 19 films. It depends on the quench, and isn't a prediction of a deposited film's stress.", "gpa": -1.0}, "thermal_conductivity": {"method": "Calculated by the harmonic theory of Allen and Feldman, in r²SCAN+rVV10 without spin, by our plane-wave PAW DFT code. That relaxed the cell's atoms again at its volume, to 0.003 eV/Å, and found its force constants by perturbation theory, at 500 eV and the k-point (¼, ¼, ¼). They were interpolated to 4×4×4 wavevectors. The long-ranged forces of the Born charges are left out in this cell, where the filled and empty levels at that k-point, which may be a defect's, lie within 0.5 eV, and the levels there are smeared by 0.05 eV. A mode's diffusivity sums its couplings to the others by the heat flux, and we gave that sum's delta function a Gaussian's standard deviation of 1.3 meV, which is four spacings of the lower half of the modes. The modes have Bose–Einstein statistics, and the structure is frozen at every temperature. Anharmonicity, the long free paths of sound waves, any electrons' heat and a film's interfaces are left out.", "known_error": "It failed its check, and can read far too low. For 17 films of silicon nitride, silicon and carbon at room temperature, it gave a median 0.7 of the measured value, and 0.4 to 1.0 for eight in ten. It told them apart no better than one constant does. Hydrogenated silicon came out at a third of the measured value, and a bulk diamond-like carbon at under a tenth. Three carbon films read 0.8 to 1.5 at room temperature, and 0.4 to 0.9 at 100 K.", "at_300_k_w_per_m_k": 0.566, "along_x_y_and_z_at_300_k_w_per_m_k": [0.48, 0.671, 0.548], "by_temperature_w_per_m_k": {"100 K": 0.311, "150 K": 0.425, "200 K": 0.495, "250 K": 0.538, "300 K": 0.566, "400 K": 0.6, "500 K": 0.618, "600 K": 0.629}}, "notes_on_the_results": {"remarks": ["The cells together hold free molecules, which a real film might lose: 1 CH4."]}, "run_times": ["r²SCAN+rVV10 relaxation, perturbation theory and Allen–Feldman sums in our DFT code (124 atoms): 1,786 s on 16 vCPUs (AMD EPYC)."]}